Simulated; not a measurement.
{"formula": "Bi(HSeO3)(SeO3)", "space_group": "Cmc2_1", "property": "one free layer's structure and bands, and the energy to peel it off the crystal", "method": {"name": "r²SCAN+rVV10, with HSE06 for the gap that is marked so", "program": "dft", "known_error": "In our tests its exfoliation energies lay within the wide scatter of measurements for three crystals and 35% under the one measurement for a fourth, the gaps of 11 monolayers were on average a fifth narrower than tunnelling spectra give on a substrate (which itself narrows them), and the ionisation energies of three dichalcogenides were within 0.15 eV of the usual values on a substrate, so that with the narrow gaps their affinities came out 0.4 to 0.6 eV too large, while wide-gap BN's ionisation energy was 1.5 eV too small. Those tests were all without HSE06."}, "notes": ["A layer's two faces differ, and the crystal's layers all point one way, so the free layer's energy includes that of the field across it, which the crystal lacks.", "Here k is in the reciprocal vectors of the layer's cell.", "The layer is polar, so its ionisation energies and affinities are for its lower face and then its upper one, by the heights in its structure.", "The layer's other figures leave out spin–orbit coupling.", "The shortest contact between the crystal's layers is Se–O.", "The layer was relaxed with about 14 Å of vacuum between its images, keeping its symmetry, and wasn't tested for distortions or unstable vibrations. Its cell is converged to about 0.3% by its stress, with any steps made between relaxations in fixed cells.", "The space group and the ground state are the bulk crystal's, as are the sizes of the errors in the later notes, though their warnings about the method hold for the layer too.", "The remaining notes are on the crystal's structure and ground state.", "Without spin–orbit coupling, a wide gap in r²SCAN+rVV10 of an oxide of Bi is typically within about 10% of the measured edge of absorption.", "With spin–orbit coupling a gap in r²SCAN+rVV10 is usually too narrow, so it needn't be nearer the real one than the gap without."], "caution": "Some of these results are doubtful; see the notes after them.", "values": {"exfoliation_energy_meV_per_Å2": 9.8, "exfoliation_energy_meV_per_atom": 19, "exfoliation_energy_from_a_better_stacking_meV_per_Å2": 11.4, "layer_band_gap_eV": 4.27, "layer_gap_is_direct": false, "layer_least_direct_gap_eV": 4.43, "layer_valence_top_at": "a point near k = (0.31, 0.31)", "layer_conduction_bottom_at": "Γ", "layer_band_gap_hse06_eV": 5.18, "layer_band_gap_with_spin_orbit_eV": 3.68, "layer_ionisation_energy_eV": [6.73, 7.18], "layer_electron_affinity_eV": [2.45, 2.91], "layer_step_in_vacuum_level_eV": 0.46, "layer_magnetic_order": "none", "layer_thickness_between_outermost_nuclei_Å": 5.7, "layer_strain_when_freed_percent": {"least": 0.1, "greatest": 0.8}, "layer_spacing_in_the_crystal_Å": 8.59, "shortest_contact_between_layers_Å": 2.93}, "structure": {"free_layer": {"layer_group_in_its_standard_setting": "cm11", "cell": {"a": 4.423, "b": 4.423, "gamma": 99.64}, "columns": ["element", "x", "y", "height_Å"], "atoms": [["Bi", 0.0576, 0.9424, -0.99], ["H", 0.2995, 0.7005, 2.757], ["Se", 0.638, 0.362, -2.85], ["Se", 0.5512, 0.4488, 1.223], ["O", 0.2526, 0.2879, -2.644], ["O", 0.7121, 0.7474, -2.644], ["O", 0.7366, 0.2634, -1.228], ["O", 0.1983, 0.3456, 0.554], ["O", 0.6544, 0.8017, 0.554], ["O", 0.4423, 0.5577, 2.85]], "relaxed_in": "r²SCAN+rVV10"}, "bulk_crystal": {"cell": {"a": 5.704, "b": 6.706, "c": 17.17}, "sites": [["Bi", "4a", 0, -0.0634, 0], ["H", "4a", 0, 0.2844, 0.2859], ["Se", "4a", 0, 0.3576, 0.1072], ["Se", "4a", 0, 0.5528, 0.3684], ["O", "4a", 0, 0.2602, 0.0119], ["O", "4a", 0, 0.4268, 0.2756], ["O", "8b", 0.2289, 0.4317, 0.4084], ["O", "8b", 0.2296, 0.4848, 0.5952]], "relaxed_in": "r²SCAN+rVV10", "starting_structure": "a calculated one from the Materials Cloud three-dimensional crystals database, as copied in the data set Massive Atomic Diversity"}}, "ground_state": {"method": "r²SCAN+rVV10", "program": "dft", "energy_above_hull_meV_per_atom": 49, "magnetic_order": "none"}, "notes_on_the_results": {"notes": ["By an estimate from runs of rigid layers, whose atoms were then relaxed, the crystal would gain 1.6 meV/Å² by sliding its layers to another stacking.", "Where the edges lie is less sure than the gap, since other valleys may come close.", "In HSE06, by the DFT code, at the same positions and without spin–orbit coupling or a dipole correction, the layer's gap is 5.18 eV, indirect by 0.14 eV. The crystal's gap in HSE06 is 5.08 eV.", "In the DFT code's r²SCAN+rVV10, with no dipole correction, the layer's gap is 3.68 eV with spin–orbit coupling and 4.28 eV without.", "The remaining notes are on the crystal's structure and ground state.", "The crystal's relaxation moved far from the starting structure.", "Another structure of this formula, in space group Cc, lies 22 meV per atom below the crystal."]}, "run_times": {"this_property": ["r²SCAN+rVV10 single point, 7 runs: from 9 s (10 atoms, 25 k-points, cell with vacuum) to 22 s (20 atoms, 50 k-points) on 4 vCPUs (AMD EPYC), summing to 1.9 min.", "r²SCAN+rVV10 single point, 2 runs (20 atoms, 50 k-points): 9 to 11 s each on 16 vCPUs (AMD EPYC).", "r²SCAN+rVV10 relaxation in a fixed cell, 5 runs: from 8 s (10 atoms, 25 k-points, cell with vacuum, 5 steps) to 22 s (20 atoms, 50 k-points, 10 steps) on 16 vCPUs (AMD EPYC), summing to 64 s.", "r²SCAN+rVV10 single point with band energies, 2 runs (10 atoms, bands at 67 k-points, cell with vacuum): 11 s (24 k-points) and 12 s (25 k-points) on 16 vCPUs (AMD EPYC).", "r²SCAN+rVV10 single point with band energies, 2 runs (10 atoms, bands at 20 k-points, cell with vacuum): 13 s (25 k-points) and 18 s (24 k-points) on 4 vCPUs (AMD EPYC).", "HSE06 single point with band energies, 2 runs: 22 s (10 atoms, 21 k-points, bands at 3 k-points, cell with vacuum) and 25 s (20 atoms, 30 k-points, bands at 1 k-point) on 16 vCPUs (AMD EPYC).", "r²SCAN+rVV10+SOC single point with band energies, 2 runs (10 atoms, 21 k-points, cell with vacuum): 13 s (bands at 13 k-points) and 14 s (with a search for the band edges over many further k-points) on 16 vCPUs (AMD EPYC).", "Together these used 58 vCPU-minutes."]}}